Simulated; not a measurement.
{"material": "amorphous Ti₅₅La₂₁Hf₁₄Si₁₀ oxide", "family": "optical oxide films and glasses", "design": {"base": "Ti", "second": "La", "second_percent": 21, "third": "Hf", "third_percent": 14, "fourth": "Si", "fourth_percent": 10}, "nominal_atomic_percent": {"Hf": 4.84, "La": 7.25, "O": 65.46, "Si": 3.45, "Ti": 19.0}, "method": "One cell of this glass, which learned potentials quenched from the melt and DFT then relaxed. One cell's values scatter about the glass's. Springs kept the hot anions from pairing. So fast a quench leaves more disorder than a real glass has, and the composition may really crystallise or unmix. VASP then calculated the cells in r²SCAN+rVV10 at one k-point, without spin. A cell counts as relaxed if no force is over 0.15 eV/Å. A learned potential proposes how the ions follow a strain or a field, and directions in which it slides are pinned. That can leave one cell's modulus a fifth too high. The moduli are Voigt's averages, an upper bound. Neighbours are counted within 1.32 times the cation's usual distance to its three nearest anions, and their means are over the cations. The mean bond length averages each kind of bond's median. The formation energy is from the elements' crystals and molecules, whose runs had their own cutoff and k-meshes, with no correction. The electrons' responses are plain r²SCAN's. The spectrum is of independent electrons on a finer mesh, with the empty bands raised by HSE06's shift. Tauc's line is fitted where α is 30,000 to 200,000 per cm, and no gap is given where it ends well below the cells' lowest transitions. The index is at 633 nm, from ε∞ in a finite field, with that spectrum's dispersion.", "check_against_measurements": {"summary": "Against measurements on dense films and bulk glasses of oxides and oxynitrides, this method's mean error, and its root-mean-square error in a change, were: density 1% low and 5% (45 cases); Young's modulus 18% low and 21% (29 cases); index 1% high and 3% (34 cases); dielectric constant κ 3% low and 37% (76 cases); Tauc gap 13% low and 23% (31 cases, and 1 with no value). Over amorphous materials of all sorts, they were 1% high and 2% for 50 bond lengths, and 1% high and 13% for 53 coordination numbers. No formation energy or thermal conductivity was compared.", "properties": {"density": {"bar": "met", "least_change_taken_as_resolved": "12%"}, "Young's modulus": {"bar": "missed, with an error in a change of 21% (23% among films), against a bar of 11% and 64% for predicting no change", "least_change_taken_as_resolved": "26%"}, "refractive index": {"bar": "missed, with an error in a change of 4.1% among films, against a bar of 3.5% and 19% for predicting no change", "least_change_taken_as_resolved": "7%"}, "dielectric constant κ": {"bar": "missed, with an error in a change of 37% (45% among films), against a bar of 15% and 90% for predicting no change", "least_change_taken_as_resolved": "57%"}, "Tauc gap": {"bar": "missed, with an error in a change of 23%, against a bar of 9% and 39% for predicting no change", "least_change_taken_as_resolved": "26%"}, "mean bond length": {"bar": "missed, with an error in a change of 2.7% among films, against a bar of 2% and 22% for predicting no change", "least_change_taken_as_resolved": "4%"}, "mean coordination number": {"bar": "missed, with an error in a change of 13% (15% among films), against a bar of 10% and 69% for predicting no change", "least_change_taken_as_resolved": "17%"}}}, "atoms_in_the_cell": {"Hf": 5, "La": 8, "O": 66, "Si": 3, "Ti": 19}, "density_g_per_cm3": 5.428, "youngs_modulus_gpa": 115.606, "mean_coordination": 6.257, "mean_bond_length_angstrom": 2.142, "formation_energy_ev_per_atom": -3.518, "static_dielectric_constant": 27.729, "refractive_index": 2.209, "tauc_gap_ev": 4.419, "bulk_modulus_gpa": 100.032, "shear_modulus_gpa": 44.213, "electronic_dielectric_constant": 4.667, "hse06_gap_between_levels_at_gamma_ev": 4.304, "failures": [], "structure_from_the_learned_potential": {"cubic_cell_side_angstrom": 10.762, "positions_angstrom": {"Hf": [[5.546, 3.237, 9.316], [3.441, 8.39, 6.123], [5.693, 6.853, 8.104], [1.593, 2.512, 4.309], [0.571, 9.834, 7.233]], "La": [[9.982, 4.886, 4.489], [6.639, 6.4, 4.055], [2.021, 8.91, 10.574], [7.732, 8.547, 0.045], [6.735, 1.755, 2.577], [2.691, 2.063, 0.923], [2.386, 6.631, 3.05], [3.537, 4.726, 5.99]], "O": [[8.459, 2.378, 6.398], [0.524, 7.006, 0.975], [0.378, 10.025, 9.237], [6.879, 0.028, 7.089], [6.397, 10.254, 1.254], [3.512, 3.262, 9.644], [0.108, 6.825, 3.521], [9.915, 9.484, 0.735], [3.92, 2.876, 2.887], [0.955, 3.049, 2.409], [2.569, 5.6, 8.001], [6.434, 6.477, 1.391], [4.994, 5.356, 9.484], [10.103, 9.389, 3.774], [4.776, 8.66, 7.724], [3.854, 10.37, 1.011], [8.778, 6.345, 0.098], [3.905, 4.987, 1.233], [8.479, 8.129, 2.451], [5.032, 0.31, 3.363], [4.453, 5.374, 3.74], [0.139, 0.957, 3.996], [5.719, 4.112, 7.412], [1.779, 4.521, 4.376], [3.066, 6.85, 10.325], [7.076, 4.27, 4.973], [1.567, 9.42, 5.395], [8.49, 10.368, 9.296], [1.465, 3.13, 8.104], [6.341, 8.768, 3.523], [2.194, 6.791, 5.728], [2.6, 0.683, 9.736], [1.764, 0.628, 7.199], [4.912, 6.733, 6.208], [8.444, 5.415, 2.799], [8.55, 6.204, 5.695], [4.158, 7.848, 1.65], [8.048, 0.381, 4.119], [9.666, 0.147, 6.511], [5.719, 7.717, 9.959], [0.116, 5.138, 6.838], [3.121, 2.411, 5.638], [7.623, 7.333, 7.883], [8.737, 1.565, 0.564], [4.63, 1.575, 8.027], [9.638, 4.3, 8.999], [10.193, 7.952, 6.963], [7.998, 8.616, 5.582], [1.431, 9.008, 2.341], [0.4, 6.719, 9.134], [5.729, 2.025, 5.116], [2.54, 0.714, 3.689], [0.031, 2.762, 5.677], [7.124, 3.949, 10.494], [2.022, 8.429, 7.735], [9.561, 3.946, 0.786], [4.195, 10.435, 6.069], [0.449, 1.156, 0.776], [6.217, 4.035, 2.264], [5.552, 10.338, 9.567], [1.35, 4.59, 10.634], [3.723, 8.545, 4.066], [9.071, 2.61, 3.336], [5.3, 1.763, 0.296], [7.298, 2.194, 8.739], [9.832, 1.811, 8.796]], "Si": [[5.235, 0.119, 0.278], [4.633, 4.28, 2.528], [8.655, 7.514, 6.608]], "Ti": [[8.36, 0.783, 7.91], [2.728, 1.672, 8.301], [4.803, 9.319, 2.762], [1.053, 6.642, 7.345], [5.277, 10.54, 7.755], [9.405, 1.377, 5.029], [4.183, 1.036, 4.846], [8.681, 3.005, 9.942], [1.179, 10.121, 3.8], [10.103, 2.458, 1.775], [10.031, 0.169, 10.441], [7.761, 5.196, 1.188], [8.207, 9.324, 3.938], [10.596, 5.747, 10.503], [4.812, 6.667, 0.399], [6.738, 3.124, 6.178], [2.839, 5.083, 9.727], [10.602, 3.376, 7.597], [10.347, 8.074, 2.323]]}}, "structure_relaxed_by_dft": {"cubic_cell_side_angstrom": 10.743, "positions_angstrom": {"Hf": [[5.541, 3.233, 9.316], [3.446, 8.373, 6.097], [5.682, 6.809, 8.085], [1.59, 2.51, 4.298], [0.574, 9.809, 7.216]], "La": [[9.956, 4.871, 4.489], [6.625, 6.414, 4.069], [2.027, 8.889, 10.579], [7.702, 8.525, 0.024], [6.739, 1.748, 2.57], [2.675, 2.088, 0.908], [2.368, 6.606, 3.044], [3.537, 4.72, 5.962]], "O": [[8.443, 2.366, 6.385], [0.548, 6.963, 0.993], [0.393, 10.013, 9.219], [6.871, 0.011, 7.083], [6.385, 10.243, 1.247], [3.509, 3.252, 9.632], [0.087, 6.814, 3.522], [9.912, 9.444, 0.717], [3.912, 2.856, 2.901], [0.943, 3.06, 2.408], [2.594, 5.601, 7.962], [6.417, 6.471, 1.379], [4.969, 5.337, 9.491], [10.074, 9.382, 3.752], [4.768, 8.63, 7.7], [3.843, 10.383, 1.023], [8.774, 6.345, 0.103], [3.884, 4.971, 1.248], [8.458, 8.122, 2.431], [5.031, 0.309, 3.366], [4.46, 5.359, 3.743], [0.136, 0.963, 3.972], [5.719, 4.148, 7.413], [1.774, 4.517, 4.36], [3.045, 6.815, 10.304], [7.054, 4.26, 4.957], [1.562, 9.404, 5.381], [8.474, 10.367, 9.292], [1.484, 3.153, 8.1], [6.323, 8.756, 3.494], [2.194, 6.78, 5.705], [2.596, 0.688, 9.72], [1.754, 0.639, 7.185], [4.934, 6.724, 6.173], [8.417, 5.415, 2.808], [8.525, 6.167, 5.725], [4.129, 7.86, 1.607], [8.033, 0.38, 4.121], [9.648, 0.136, 6.503], [5.694, 7.692, 9.924], [0.131, 5.126, 6.826], [3.11, 2.412, 5.637], [7.605, 7.339, 7.897], [8.719, 1.58, 0.564], [4.634, 1.573, 8.008], [9.645, 4.302, 8.998], [10.174, 7.938, 6.969], [7.981, 8.578, 5.56], [1.426, 8.993, 2.325], [0.433, 6.68, 9.128], [5.728, 2.025, 5.129], [2.535, 0.711, 3.693], [0.034, 2.745, 5.672], [7.119, 3.959, 10.472], [2.028, 8.413, 7.714], [9.544, 3.956, 0.786], [4.177, 10.421, 6.053], [0.446, 1.146, 0.79], [6.21, 4.017, 2.25], [5.519, 10.306, 9.547], [1.341, 4.536, 10.634], [3.714, 8.519, 4.042], [9.046, 2.613, 3.327], [5.3, 1.774, 0.281], [7.293, 2.212, 8.711], [9.821, 1.817, 8.78]], "Si": [[5.222, 0.13, 0.271], [4.628, 4.261, 2.531], [8.635, 7.494, 6.613]], "Ti": [[8.342, 0.784, 7.895], [2.728, 1.675, 8.28], [4.778, 9.307, 2.737], [1.073, 6.637, 7.337], [5.256, 10.506, 7.731], [9.393, 1.36, 5.03], [4.182, 1.047, 4.836], [8.673, 3.007, 9.919], [1.174, 10.105, 3.786], [10.079, 2.458, 1.776], [10.026, 0.158, 10.42], [7.749, 5.192, 1.192], [8.175, 9.304, 3.918], [10.58, 5.718, 10.503], [4.796, 6.641, 0.392], [6.729, 3.137, 6.182], [2.803, 5.061, 9.695], [10.597, 3.381, 7.585], [10.322, 8.062, 2.31]]}}, "run_times": ["melt and quench on the learned potential PET-MAD-S 1.6 (with VASP's single points, to correct its pressure), 6 runs (99 to 101 atoms): 4,674 to 10,181 s each on 4 vCPUs (AMD EPYC, Intel Xeon).", "r²SCAN+rVV10 relaxation in VASP, 6 runs (99 to 101 atoms): 490 to 1,591 s each on 16 vCPUs (AMD EPYC, Intel Xeon).", "r²SCAN response to a field in VASP, 4 runs (99 to 101 atoms): 1,592 to 3,522 s each on 16 vCPUs (AMD EPYC, Intel Xeon).", "r²SCAN+rVV10 force constants in VASP, 4 runs (99 to 101 atoms): 937 to 5,832 s each on 16 vCPUs (AMD EPYC, Intel Xeon).", "r²SCAN+rVV10 elastic constants in VASP, 6 runs (99 to 101 atoms): 1,558 to 4,914 s each on 16 vCPUs (AMD EPYC).", "HSE06 levels in VASP, 4 runs (99 to 101 atoms): 293 to 477 s each on 16 vCPUs (AMD EPYC, Intel Xeon).", "r²SCAN optical spectrum in VASP, 4 runs (99 to 101 atoms): 846 to 1,413 s each on 16 vCPUs (AMD EPYC, Intel Xeon)."]}